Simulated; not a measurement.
{"formula": "CuAu6Ga", "space_group": "I4/mmm", "property": "orbital make-up of the electronic states", "method": {"name": "r²SCAN, with Löwdin's projections of the states", "program": "our DFT code", "known_error": "In our tests on 61 crystals, our DFT code and VASP agreed within 0.05 eV on a centre and 1 point on a share nine times in ten, but another choice of orbitals often changes a share by 10 to 60% of itself, and typically moves a centre by 0.1 eV, or by 0.3 for an early metal's d and 0.7 for a metal's p."}, "notes": ["Our DFT code projects the states on free atoms' orbitals, made orthogonal by Löwdin's method, and our own script averages over energy, so counts and shares are approximate.", "A shell's centre is the mean energy of the middle 80% of its filled states, over all its element's atoms, and its marks are the means around their 10% and 90% points. Its count includes its share of the bonds, so a formally empty shell has one too.", "Energies are from the Fermi level, and states are counted down to −12 eV, or −17 for Ga 4s and Ga 4p. A shell may have gaps between its marks, so its centre is a mean and needn't be a level. Weight in a distant band can pull a mark far out, and the centre too.", "Densities of states are of both spins, and are converged to about 5%, except beside narrow peaks and in dips. Those at the Fermi level are averaged over about 0.1 eV, so beside a steep edge they take in its tail.", "These states are calculated without spin–orbit coupling, which would split Au 5d."], "caution": "Some of these results are doubtful; see the notes after them.", "values": {"filled_shells": {"Cu 3d": {"electrons_per_atom": 9.8, "centre_eV": -2.71, "lower_mark_eV": -4.6, "upper_mark_eV": -1.9}, "Au 5d": {"electrons_per_atom": 9.7, "centre_eV": -4.61, "lower_mark_eV": -6.5, "upper_mark_eV": -2.6}, "Ga 4s": {"electrons_per_atom": 1.4, "centre_eV": -7.29, "lower_mark_eV": -10.0, "upper_mark_eV": -1.3}, "Ga 4p": {"electrons_per_atom": 2.6, "centre_eV": -4.57, "lower_mark_eV": -7.8, "upper_mark_eV": -0.6}}, "states_at_the_fermi_level_per_eV_per_atom": 0.25, "mean_states_per_eV_per_atom_in_ranges_from_the_fermi_level": {"−1.5 to 0 eV": 0.33, "−0.3 to 0 eV": 0.29, "0 to 0.3 eV": 0.25, "0 to 1.5 eV": 0.26}, "shares_at_the_fermi_level_percent": {"Au 5d": 24, "Ga 4p": 19, "Ga 4s": 6, "Cu 3d": 4, "the rest": 47}, "states_at_the_fermi_level_per_eV_per_atom_of_its_element": {"Cu 3d": 0.083, "Au 5d": 0.08, "Ga 4s": 0.12, "Ga 4p": 0.37}}, "structure": {"cell": {"a": 4.112, "c": 15.594}, "sites": [["Cu", "2a", 0, 0, 0], ["Au", "4e", 0, 0, 0.2482], ["Au", "8g", 0, 0.5, 0.1134], ["Ga", "2b", 0, 0, 0.5]], "relaxed_in": "r²SCAN", "starting_structure": "a calculated one from the Alexandria database"}, "ground_state": {"method": "r²SCAN", "program": "our DFT code", "energy_above_hull_meV_per_atom": 19, "magnetic_order": "none"}, "notes_on_the_results": {"notes": ["Within 1.5 eV of the Fermi level the density of states, per eV and atom and averaged over about 0.1 eV, is highest (0.39) at −1.45 eV. Within 1.5 eV of the Fermi level it is lowest (0.24) at +1.20 eV.", "The rest of the states lies in shells that aren't named, such as most elements' outer s, or in no orbital, as between the atoms. At the Fermi level it is so large that the named shells are a poor description. Most metals' empty p shells aren't projected on, so their neighbours' counts and shares take in part of that weight."]}, "run_times": {"this_property": ["Our DFT code, r²SCAN single point with density of states (8 atoms, 9×9×9 k-mesh, 17×17×17 k-mesh for the density of states): 23 s on 16 vCPUs (AMD EPYC)."]}}